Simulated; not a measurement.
{"formula": "CsNa2CeBr6", "space_group": "R3", "property": "effective masses", "method": {"name": "r²SCAN+U without spin–orbit coupling or phonons, as the bare bands' conductivity masses, averaged over each edge's carriers at 300 K", "program": "The DFT code and BoltzTraP2 26.3.1"}, "notes": ["A carrier's mass is the harmonic mean over directions.", "The distance to the next band is the least at one k-point, among the states within 0.1 eV of the edge.", "A density-of-states mass is that of one band with both spins which would hold as many carriers.", "The moments are held in their order, which a real crystal may have lost at 300 K. Another order, even of nearly the same energy, can halve or double a heavy mass.", "Values are capped at 50 mₑ. A heavier mass is only rough, and the interpolation's noise can make it far too light.", "These masses can depend strongly on the U, and with the same U two codes differed by a quarter in one of our tests. Real carriers in such a crystal may hop as small polarons, which are left out.", "Coordinates of k are in the reciprocal axes of the conventional cell.", "The remaining notes are on the crystal's structure and ground state.", "In our tests on UO₂, CeO₂ and CeF₃, the gap in r²SCAN+U was about 1 to 3 eV too narrow (against the measured gaps in Chen and Kaltsoyannis, J. Phys. Chem. C 126, 11426, 2022; Lukens et al., Chemical Science, 2023; and Itoh et al., Journal of Luminescence, 2009).", "r²SCAN+U can choose the wrong magnetic order, or give one to a crystal that really has none."], "caution": "Some of these results are doubtful; see the notes after them.", "structure": {"cell": {"a": 7.704, "c": 21.013}, "sites": [["Cs", "3a", 0, 0, 0], ["Na", "3a", 0, 0, 0.2121], ["Na", "3a", 0, 0, 0.7297], ["Ce", "3a", 0, 0, 0.5361], ["Br", "9b", -0.0012, 0.3314, 0.1348], ["Br", "9b", 0.1175, 0.7728, 0.2955]], "relaxed_in": "r²SCAN+U (U = 1 eV on Ce)", "starting_structure": "a calculated one from the Alexandria database"}, "values": {"electron_mass_mₑ": "over 50", "electron_masses_by_direction_mₑ": {"in the ab plane": "over 50", "along c": "over 50"}, "electron_density_of_states_mass_mₑ": 37, "effective_density_of_conduction_states_at_300_K_per_cm3": 5.6e+21, "conduction_bottom_at": "zone-boundary point k = (0, 0.5, 1)", "distance_to_the_next_conduction_band_of_its_spin_eV": 0.0, "distance_to_the_conduction_bottom_of_the_other_spin_eV": 0.86, "hole_mass_mₑ": "over 50", "hole_masses_by_direction_mₑ": {"in the ab plane": "over 50", "along c": "over 50"}, "hole_density_of_states_mass_mₑ": 22, "effective_density_of_valence_states_at_300_K_per_cm3": 2.6e+21, "valence_top_at": "zone-boundary point k = (0.5, 0, 0.5)", "distance_to_the_next_valence_band_of_its_spin_eV": 1.25, "distance_to_the_valence_top_of_the_other_spin_eV": 1.25}, "ground_state": {"method": "r²SCAN+U", "program": "dft", "energy_above_hull_meV_per_atom": 37, "magnetic_order": "ferromagnetic", "kind_of_order_is_decided_in_this_method": false}, "notes_on_the_results": {"notes": ["Electrons, whose edge lies at the zone-boundary point k = (0, 0.5, 1): 810 mₑ in the ab plane and 1500 along c, with a harmonic mean of 960. Their density-of-states mass, that of one band with both spins which would hold as many carriers as all their valleys do, is 36.7 mₑ. Two bands of one spin meet at the edge, to within 5 meV. The other spin's edge lies about 0.86 eV higher.", "The valence band comes within 0.02 eV of its top at the zone-boundary point k = (0, 0.5, 1) too.", "Holes, whose edge lies at the zone-boundary point k = (0.5, 0, 0.5): 3700 mₑ in the ab plane and 84000 along c, with a harmonic mean of 5400. Their band comes within 0.02 eV of that edge at the zone-boundary point k = (0, 0.5, 1), where the gap counts as direct. Their density-of-states mass, that of one band with both spins which would hold as many carriers as all their valleys do, is 22.0 mₑ. At the edge's own wavevector, the next band of its spin lies 1.29 eV lower. Among the states within 0.1 eV of the edge, that vertical distance falls to about 1.25 eV. The other spin's edge lies about 1.25 eV lower.", "The gap of these bands, 2.14 eV, is well under HSE06's, 4.83, so their edges may be other states than the real ones, or have other shapes.", "The conduction band may be cerium's 4f, which r²SCAN misplaces.", "The remaining notes are on the crystal's structure and ground state.", "The magnetic order is undecided, since the lowest states are too close to rank with confidence. The spins lie 7.7 Å or more apart and hardly couple, so they would be paramagnetic at all but the lowest temperatures."], "on_the_method": {"known_error": "We have no test on magnets or on bands as narrow as its electrons' and holes', whose masses depend strongly on the functional and the U, and whose real carriers often hop as small polarons."}}, "run_times": {"this_property": ["r²SCAN+U single point with band energies, 5 runs (10 atoms, 128 k-points, spin-polarised): from 46 s (bands at 1 k-point) to 2.2 min (bands at 320 k-points) on 16 vCPUs, summing to 5.5 min.", "BoltzTraP2, band interpolation and Boltzmann transport (10 atoms, 4 bands, 30 irreducible k-points): 3 s on 4 vCPUs (AMD EPYC).", "Together these used 89 vCPU-minutes."]}}